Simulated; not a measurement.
{"formula": "SrMg5Cu2", "space_group": "Immm", "property": "optical response and colour of a metal", "method": {"name": "r²SCAN", "program": "dft", "known_error": "In our tests on 21 metals, its reflectance near 633 nm missed the measured one by 4 percentage points in the median, but by 19 to 28 in copper, TiN and AuAl₂, and in an earlier test by 38 in VN."}, "notes": ["The spectrum is that of independent particles, without local fields or spin–orbit coupling. The free electrons' damping isn't calculated, but taken as 0.1 eV. The transitions between bands are smeared by 0.1 eV, and their lifetimes, which would smooth peaks and dips, are left out.", "A reflectance is a flat surface's at normal incidence, and the colour is that of its mirror reflection in daylight. They and ε are means over polarisations. The film is free-standing and has that mean ε, and the sunlight is AM1.5G. The sphere is far smaller than the wavelength, and a value for a range is a mean over photon energy.", "r²SCAN puts the filled d bands of Cu too high, so any transitions from them begin too low, in a true metal by some tenths of an eV.", "The lowest plasmon is taken as the first energy at which ε₁ rises through zero with an ε₂ under 2, or under 5 if that zero is sharp. The strongest peak of energy loss can lie far higher. Over 8 eV ε₁ often grazes zero, so the plasmon can be many eV wide, and another zero could have counted. Its energy hasn't been tested against measurement."], "values": {"unscreened_plasma_energy_of_free_electrons_eV": 5.84, "least_unscreened_plasma_energy_over_polarisations_eV": 5.47, "polarisation_of_plasmon_and_onset": "along a", "lowest_plasmon_eV": 10.22, "interband_onset_eV": null, "reflectance_percent": {"450 nm": 72, "550 nm": 75, "633 nm": 76, "650 nm": 76}, "permittivity_at_633_nm": {"ε1": -16, "ε2": 12}, "interband_ε2": {"0.5 eV": 104, "0.75 eV": 50, "1 eV": 25, "1.25 eV": 16, "1.5 eV": 14, "2 eV": 11, "3 eV": 5.1, "5 eV": 1.8}, "plasmonic_quality_−ε1/ε2_at_633_nm": 1.3, "colour_CIELAB": {"L*": 89, "a*": 0, "b*": 2, "C*": 2}, "sunlight_absorbed_by_an_opaque_piece_percent": 21, "daylight_through_a_10_nm_film_percent": 34, "width_of_hyperbolic_range_eV": 0.0, "absorption_of_a_small_sphere_in_water_um2_per_um3": {"400 to 700 nm": 21, "700 to 1350 nm": 3.1}, "mean_interband_ε2_from_800_to_2500_nm": 35}, "structure": {"cell": {"a": 4.29, "b": 8.14, "c": 10.368}, "sites": [["Sr", "2a", 0, 0, 0], ["Mg", "2d", 0.5, 0, 0.5], ["Mg", "8l", 0, 0.1856, 0.3374], ["Cu", "4j", 0.5, 0, 0.2482]], "relaxed_in": "r²SCAN", "starting_structure": "a calculated one from the Alexandria database"}, "ground_state": {"method": "r²SCAN", "program": "dft", "energy_above_hull_meV_per_atom": 46, "magnetic_order": "none"}, "notes_on_the_results": {"notes": ["The free electrons' plasma energy is 5.84 eV (6.5 along a, 5.5 along b and 5.5 along c). The plasmon is given for light polarised along a, where the crystal conducts best. With the transitions between bands, the lowest plasmon lies at 10.22 eV, where that polarisation's ε₁ rises through zero and ε₂, with the free electrons' part, is 0.43.", "For light polarised along a, the ε₂ of the transitions between bands is already over 1 at 0.3 eV, the lowest energy that is looked at, so no onset is given. A clear window, in which it stays under 1 just above the plasmon, is looked for only where the plasmon lies under 5 eV.", "At 633 nm, depending on the polarisation, it reflects 80% along a, 70% along b and 78% along c, a contrast of 9 points by the unrounded values.", "The absorption of a small sphere of it in water has no strong, clear peak between 0.5 and 5 eV, but rises to 247 μm² per μm³ by 5 eV. The sphere's plasmon needs ε₁ near −3.5 and a small ε₂."]}, "run_times": {"this_property": ["r²SCAN single point with independent-particle optics (8 atoms, 360 k-points, 108 bands, k·p interpolation between the k-points): 96 s on 4 vCPUs (AMD EPYC)."]}}